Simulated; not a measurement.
{"material": "amorphous SiO₂/largely crystalline HfO₂ with an oxide layer of 75% Ta and 25% Dy", "family": "dipole layers between amorphous silica and largely crystalline hafnia", "design": {"dopant": "Dy", "codopant": "Ta", "share": 75}, "added_cations_1e14_per_cm2": {"Dy": 1.81, "Ta": 5.44}, "method": "Learned potentials made this structure. NEP89 quenched the two films, and PET-MAD relaxed them, and then, with every mass set to 25 u, melted the middle of the stack at 5000 K, held it at 3200 K for 4.5 ps, cooled it to 1400 K in 9 ps and then to 100 K, and relaxed it. r²SCAN in our DFT code at 500 eV (PAW, Γ point, dipole correction) then relaxed it for up to 12 steps, towards 0.12 eV/Å. Atoms tagged 0 stayed where the potentials put them, and those tagged 2 moved as one body. The undoped stacks' and crystalline oxides' values were calculated beforehand in our DFT code, with the same PAW files. A threshold shift is the vacuum step of a blank, which is the same stack with a layer of HfO₂, less this stack's. The learned potential is poor for open 4f shells, so it melted Y in place of Dy, and only the DFT relaxation tells the two apart. There Dy is trivalent, with its 4f electrons held in the core, so their levels are left out of the gap.", "check_against_measurements": "This method missed its check: for six elements, differences between mean shifts were 0.32 V off, where 0.25 was allowed and predicting no change gives 0.44. That supports a large change's direction, and not its size. The other quantities are unchecked. Measured with Dy alone, in other stacks: about −0.25 V from a 1 nm cap, of which an unknown share reached the interface (Van Elshocht et al., Journal of Vacuum Science and Technology B 27, 209, 2009).", "limits": "There is no silicon channel, gate metal or fixed charge, and the layer was put at the interface by hand. The potentials have no explicit long-range electrostatics. PET-MAD's energies favour large dipoles more than r²SCAN's do, so it probably exaggerates differences between layers. The slab's free faces can set its gap. The melt's height is fixed by an assumed volume for each oxide, which the added thickness mostly repeats.", "note": "This is one small glass. Its step scatters from glass to glass by 0.6 to 1.2 V, depending on the layer, so only the mean of many is a prediction. A state's shares are as our DFT code divides it among the atoms, and another division would give other shares.", "caution": "Some of these results are doubtful; see the notes after them.", "zero_of_the_shifts": "The blank only adds HfO₂ to HfO₂, which should shift nothing, yet its vacuum step lies 0.26 ± 0.05 V from that of the stack with no layer, for an unknown cause. So the zero of these shifts is unsure by about that much, and those from the blank were mostly more negative than the measured ones. This layer's mean shift is negative from the blank and positive from the stack with no layer, so the calculation doesn't show which way it moves a threshold.", "threshold_shift_of_all_cells_V": {"mean": -0.129, "standard_error": 0.079, "cells": 127, "mean_from_the_stack_with_no_layer": 0.136}, "r2SCAN": {"vacuum_step_hafnia_less_silica_eV": -1.116, "slab_gap_eV": 3.787, "highest_filled_state_shares": {"O": 0.95, "Si": 0.0, "Hf": 0.04, "Ta": 0.0, "Dy": 0.0}, "lowest_empty_state_shares": {"O": 0.37, "Si": 0.02, "Hf": 0.05, "Ta": 0.53, "Dy": 0.03}, "threshold_shift_V": 0.117, "largest_force_left_eV_per_angstrom": 0.116, "dopants": {"Dy": {"effective_coordination_number": 5.97, "oxygen_bond_angstrom": 2.314, "share_of_its_oxygens_on_Si": 0.0, "share_of_its_oxygens_on_Hf": 0.75}, "Ta": {"effective_coordination_number": 4.77, "oxygen_bond_angstrom": 1.921, "share_of_its_oxygens_on_Si": 0.23, "share_of_its_oxygens_on_Hf": 0.58}}, "Si_O_Si_bridges": 45, "oxygens_on_one_Si": 6, "O_O_bonds": 0}, "structure_from_the_learned_potentials": {"cell_angstrom": [10.5, 10.5, 30.0], "elements": "O O Si Si Si Si O Si O O O Si O O O O O O O O Si Si Si Si O O O O O O O Si O O O O O O Si O Si O O O Si Si Si Si O O Si Si Si O O O Si O O O O O O Si Si Si O O O O O O Hf O O O Hf O Hf O O Hf Hf O Hf O O O O Hf O Hf Hf O O O O O O O O O O O O O O O O Hf O O Hf Hf O Hf O O O O Hf Hf Hf O Hf Hf Hf Hf O O O O O O Hf O O O O Hf Hf O O Hf O O Ta O Ta O O O O O Dy O O O O O O Ta O O Ta O Ta O Ta Dy", "tags": "01000011111001110101001001000010001001101101101111101111101100010011000011211122222122212221112211222121211111121222211212121221121122211211212111111111111111111111111111", "positions_angstrom": [[1.488, 1.186, 7.082], [2.996, 3.357, 11.424], [5.208, 3.607, 6.426], [2.001, 6.512, 8.647], [0.108, 1.765, 7.777], [2.524, 10.424, 6.856], [10.1, 3.078, 11.401], [7.152, 0.19, 12.312], [9.194, 5.254, 17.427], [5.748, 10.107, 12.868], [7.131, 1.763, 11.841], [10.142, 4.735, 8.076], [2.964, 9.984, 8.375], [9.703, 8.271, 10.183], [3.51, 1.478, 9.867], [8.041, 10.489, 13.63], [0.076, 7.246, 5.283], [10.216, 0.916, 14.432], [6.92, 10.474, 6.295], [4.598, 9.702, 10.492], [5.449, 0.636, 6.629], [6.545, 5.991, 6.568], [4.143, 4.487, 11.655], [3.738, 6.014, 6.291], [5.057, 3.62, 8.043], [6.617, 3.648, 9.942], [7.717, 6.801, 5.812], [5.443, 2.107, 5.949], [2.614, 6.814, 5.458], [1.752, 9.341, 5.924], [1.764, 7.169, 10.126], [5.653, 4.68, 9.106], [9.348, 0.839, 7.267], [1.266, 7.563, 7.651], [9.734, 8.726, 14.81], [9.539, 5.99, 7.256], [3.376, 6.123, 7.876], [3.527, 8.723, 12.706], [9.444, 4.539, 11.009], [9.103, 8.836, 6.397], [4.368, 9.95, 12.08], [0.549, 1.974, 9.278], [10.342, 3.314, 7.296], [9.5, 0.434, 10.451], [6.85, 3.358, 11.516], [9.23, 7.217, 6.212], [2.849, 1.776, 11.307], [9.152, 10.283, 14.732], [4.583, 5.203, 10.236], [9.206, 4.521, 9.399], [0.026, 1.659, 10.746], [4.172, 0.146, 9.254], [9.348, 8.509, 16.429], [8.062, 4.396, 11.875], [10.243, 5.925, 11.389], [0.806, 8.38, 12.243], [0.373, 7.421, 11.001], [7.96, 9.428, 8.492], [1.343, 1.218, 11.571], [7.523, 9.643, 11.122], [6.523, 4.466, 6.0], [3.907, 4.44, 5.863], [3.986, 0.092, 6.109], [8.696, 9.549, 10.003], [1.427, 7.761, 6.034], [8.323, 10.082, 7.065], [3.674, 0.889, 12.383], [3.131, 8.103, 15.401], [5.176, 6.732, 6.101], [1.083, 5.178, 8.687], [6.45, 5.825, 8.218], [5.37, 0.556, 8.248], [7.468, 1.124, 20.424], [5.794, 5.428, 21.11], [7.563, 4.281, 22.895], [9.369, 8.244, 21.193], [6.633, 9.721, 17.562], [9.342, 4.93, 21.115], [7.564, 8.062, 24.274], [0.569, 6.816, 22.693], [4.064, 4.287, 22.905], [5.814, 5.398, 23.178], [4.062, 8.065, 24.28], [9.298, 0.568, 21.091], [5.814, 0.154, 23.187], [0.564, 4.286, 22.904], [9.314, 1.516, 24.667], [4.634, 3.16, 16.99], [2.313, 1.521, 24.674], [4.064, 2.817, 24.298], [5.814, 1.518, 24.664], [0.771, 4.649, 20.508], [7.502, 7.988, 20.748], [5.6, 8.581, 16.214], [2.314, 9.214, 24.711], [2.314, 3.966, 24.717], [0.438, 1.819, 18.579], [1.46, 6.658, 13.969], [9.31, 3.962, 24.716], [0.567, 9.54, 22.894], [4.056, 1.568, 22.711], [0.516, 6.583, 19.492], [2.312, 6.771, 24.658], [0.573, 9.691, 19.5], [7.562, 1.564, 22.709], [8.641, 2.801, 19.607], [1.998, 10.27, 14.504], [2.349, 0.047, 21.137], [7.495, 9.552, 19.428], [7.466, 4.4, 20.383], [4.661, 9.722, 18.261], [4.052, 6.816, 22.694], [9.606, 3.169, 17.734], [0.566, 8.063, 24.279], [5.816, 9.209, 24.706], [2.314, 0.159, 23.192], [7.564, 9.536, 22.888], [6.203, 2.814, 20.766], [8.054, 7.875, 17.162], [4.062, 9.541, 22.895], [4.574, 6.85, 16.533], [0.564, 2.816, 24.299], [4.148, 2.824, 20.818], [9.315, 6.766, 24.646], [0.781, 8.2, 20.671], [9.314, 5.397, 23.178], [2.313, 5.404, 23.183], [4.12, 9.763, 20.215], [6.845, 4.215, 18.384], [5.817, 3.963, 24.717], [3.428, 5.432, 12.721], [6.7, 1.213, 18.517], [5.812, 6.769, 24.645], [0.566, 1.568, 22.712], [7.564, 2.814, 24.295], [1.792, 2.891, 20.633], [5.384, 6.603, 18.372], [9.312, 9.207, 24.704], [5.744, 0.223, 21.118], [0.653, 1.004, 20.364], [9.315, 0.153, 23.187], [5.9, 0.744, 16.191], [7.562, 6.81, 22.69], [4.204, 6.428, 20.155], [8.702, 10.123, 16.372], [8.039, 2.779, 16.489], [1.36, 1.701, 15.061], [2.035, 3.172, 14.085], [6.285, 2.402, 17.112], [3.883, 4.301, 19.554], [7.735, 6.401, 19.57], [2.91, 8.072, 20.244], [0.196, 7.864, 17.003], [2.618, 1.341, 16.428], [3.918, 10.082, 16.06], [3.882, 5.335, 15.38], [5.485, 3.787, 12.284], [5.412, 8.122, 20.641], [6.383, 5.917, 16.101], [1.28, 5.183, 16.009], [3.786, 1.473, 19.478], [2.411, 5.083, 14.377], [2.359, 5.599, 21.141], [0.877, 4.35, 18.474], [2.016, 8.484, 13.795], [0.372, 2.72, 16.205], [7.37, 5.923, 17.651], [2.792, 6.552, 17.799], [0.994, 6.186, 17.587], [2.673, 2.871, 18.108]]}, "structure_after_r2SCAN": {"cell_angstrom": [10.5, 10.5, 30.0], "elements": "O O Si Si Si Si O Si O O O Si O O O O O O O O Si Si Si Si O O O O O O O Si O O O O O O Si O Si O O O Si Si Si Si O O Si Si Si O O O Si O O O O O O Si Si Si O O O O O O Hf O O O Hf O Hf O O Hf Hf O Hf O O O O Hf O Hf Hf O O O O O O O O O O O O O O O O Hf O O Hf Hf O Hf O O O O Hf Hf Hf O Hf Hf Hf Hf O O O O O O Hf O O O O Hf Hf O O Hf O O Ta O Ta O O O O O Dy O O O O O O Ta O O Ta O Ta O Ta Dy", "tags": "01000011111001110101001001000010001001101101101111101111101100010011000011211122222122212221112211222121211111121222211212121221121122211211212111111111111111111111111111", "positions_angstrom": [[1.488, 1.186, 7.082], [2.998, 3.368, 11.396], [5.208, 3.607, 6.426], [2.001, 6.512, 8.647], [0.108, 1.765, 7.777], [2.524, 10.424, 6.856], [10.101, 3.08, 11.394], [7.191, 0.201, 12.328], [9.395, 5.229, 17.435], [5.777, 10.143, 12.888], [7.154, 1.764, 11.826], [10.142, 4.735, 8.076], [2.964, 9.984, 8.375], [9.724, 8.275, 10.206], [3.503, 1.475, 9.86], [8.098, 10.533, 13.642], [0.076, 7.246, 5.283], [10.366, 0.835, 14.383], [6.92, 10.474, 6.295], [4.657, 9.73, 10.485], [5.449, 0.636, 6.629], [6.545, 5.991, 6.568], [4.147, 4.492, 11.646], [3.738, 6.014, 6.291], [5.057, 3.62, 8.043], [6.619, 3.644, 9.934], [7.717, 6.801, 5.812], [5.443, 2.107, 5.949], [2.614, 6.814, 5.458], [1.752, 9.341, 5.924], [1.774, 7.166, 10.121], [5.653, 4.68, 9.106], [9.348, 0.839, 7.267], [1.266, 7.563, 7.651], [9.741, 8.666, 14.737], [9.539, 5.99, 7.256], [3.376, 6.123, 7.876], [3.595, 8.697, 12.633], [9.445, 4.543, 11.008], [9.103, 8.836, 6.397], [4.412, 9.962, 12.072], [0.54, 1.967, 9.278], [10.342, 3.314, 7.296], [9.505, 0.428, 10.458], [6.852, 3.355, 11.51], [9.23, 7.217, 6.212], [2.856, 1.784, 11.301], [9.251, 10.26, 14.696], [4.593, 5.212, 10.233], [9.206, 4.524, 9.398], [0.026, 1.658, 10.75], [4.172, 0.146, 9.254], [9.455, 8.471, 16.369], [8.059, 4.398, 11.867], [10.254, 5.921, 11.388], [0.885, 8.326, 12.268], [0.398, 7.415, 11.018], [7.96, 9.428, 8.492], [1.35, 1.228, 11.568], [7.543, 9.633, 11.146], [6.523, 4.466, 6.0], [3.907, 4.44, 5.863], [3.986, 0.092, 6.109], [8.704, 9.542, 10.013], [1.427, 7.761, 6.034], [8.323, 10.082, 7.065], [3.683, 0.887, 12.371], [3.381, 8.06, 15.312], [5.176, 6.732, 6.101], [1.083, 5.178, 8.687], [6.45, 5.825, 8.218], [5.37, 0.556, 8.248], [7.762, 1.106, 20.417], [6.1, 5.423, 21.126], [7.882, 4.29, 22.905], [9.672, 8.234, 21.207], [6.824, 9.678, 17.578], [9.652, 4.911, 21.117], [7.883, 8.071, 24.284], [0.888, 6.824, 22.702], [4.383, 4.296, 22.914], [6.133, 5.407, 23.188], [4.381, 8.074, 24.289], [9.604, 0.567, 21.09], [6.133, 0.163, 23.196], [0.883, 4.295, 22.914], [9.632, 1.525, 24.676], [4.892, 3.165, 17.002], [2.632, 1.53, 24.684], [4.382, 2.826, 24.308], [6.133, 1.527, 24.674], [1.072, 4.621, 20.507], [7.809, 7.973, 20.739], [5.765, 8.545, 16.236], [2.633, 9.222, 24.72], [2.633, 3.975, 24.727], [0.716, 1.8, 18.596], [1.516, 6.645, 14.068], [9.629, 3.97, 24.726], [0.886, 9.549, 22.904], [4.375, 1.577, 22.721], [0.774, 6.557, 19.472], [2.631, 6.78, 24.667], [0.935, 9.651, 19.543], [7.881, 1.572, 22.719], [8.903, 2.789, 19.602], [2.103, 10.18, 14.571], [2.701, 0.094, 21.151], [7.774, 9.531, 19.426], [7.765, 4.386, 20.402], [4.87, 9.704, 18.282], [4.371, 6.825, 22.703], [9.858, 3.15, 17.746], [0.885, 8.072, 24.288], [6.135, 9.218, 24.716], [2.633, 0.168, 23.201], [7.883, 9.545, 22.897], [6.504, 2.805, 20.793], [8.185, 7.846, 17.145], [4.381, 9.549, 22.904], [4.763, 6.79, 16.497], [0.883, 2.825, 24.308], [4.45, 2.812, 20.821], [9.634, 6.775, 24.656], [1.076, 8.125, 20.686], [9.633, 5.406, 23.188], [2.632, 5.412, 23.192], [4.411, 9.748, 20.249], [7.066, 4.185, 18.418], [6.136, 3.972, 24.726], [3.447, 5.455, 12.705], [6.934, 1.179, 18.534], [6.131, 6.778, 24.654], [0.884, 1.577, 22.721], [7.883, 2.823, 24.304], [2.087, 2.878, 20.625], [5.58, 6.579, 18.364], [9.632, 9.216, 24.714], [6.044, 0.222, 21.127], [0.961, 0.976, 20.362], [9.634, 0.162, 23.197], [6.091, 0.692, 16.217], [7.881, 6.819, 22.7], [4.506, 6.418, 20.22], [8.872, 10.103, 16.365], [8.253, 2.759, 16.513], [1.521, 1.64, 15.032], [2.15, 3.134, 14.066], [6.519, 2.354, 17.118], [4.155, 4.305, 19.578], [7.987, 6.383, 19.562], [3.213, 8.058, 20.259], [0.311, 7.819, 16.925], [2.834, 1.364, 16.375], [4.095, 10.042, 16.093], [3.994, 5.275, 15.358], [5.48, 3.77, 12.27], [5.717, 8.118, 20.662], [6.557, 5.847, 16.098], [1.397, 5.058, 16.024], [4.097, 1.507, 19.444], [2.493, 5.049, 14.393], [2.636, 5.622, 21.143], [1.108, 4.322, 18.469], [2.146, 8.428, 13.802], [0.494, 2.594, 16.18], [7.543, 5.873, 17.654], [2.927, 6.571, 17.654], [1.137, 6.161, 17.554], [2.95, 2.865, 18.104]]}, "notes_on_the_results": {"known_limit": "Where our DFT code holds a lanthanide's 4f shell in the core, it uses pslibrary's PAW files with an added f projector. That projector was set by agreement with VASP, so a repeat in VASP isn't wholly independent. "}, "run_times": ["melt and quench of 2 cells with the learned potential PET-MAD, 64 runs (170 atoms): 2,599 to 6,915 s each on 4 vCPUs (AMD EPYC, Intel Xeon).", "r²SCAN relaxation in our DFT code, 128 runs (170 atoms): 125 to 1,267 s each on 16 vCPUs (AMD EPYC, Intel Xeon).", "HSE06 single point in our DFT code, 4 runs (170 atoms): 543 to 1,200 s each on 16 vCPUs (AMD EPYC, Intel Xeon)."]}